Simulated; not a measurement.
{"formula": "AlAs", "space_group": "F-43m", "property": "orbital make-up of the electronic states", "method": {"name": "r²SCAN, with Löwdin's projections of the states", "program": "our DFT code", "known_error": "In our tests on 61 crystals, our DFT code and VASP agreed within 0.05 eV on a centre and 1 point on a share nine times in ten, but another choice of orbitals often changes a share by 10 to 60% of itself, and typically moves a centre by 0.1 eV, or by 0.3 for an early metal's d and 0.7 for a metal's p."}, "notes": ["Our DFT code projects the states on free atoms' orbitals, made orthogonal by Löwdin's method, and our own script averages over energy, so counts and shares are approximate.", "A shell's centre is the mean energy of the middle 80% of its filled states, over all its element's atoms, and its marks are the means around their 10% and 90% points. Its count includes its share of the bonds, so a formally empty shell has one too.", "Energies are from the valence-band top, and states are counted down to −17 eV. A shell may have gaps between its marks, so its centre is a mean and needn't be a level. Weight in a distant band can pull a mark far out, and the centre too.", "The shares of the highest filled and the lowest empty state are means over any states that are degenerate with them. Those within 0.3 eV can differ, since a flatter band nearby can outweigh that state.", "The rest of the states lies in shells that aren't named, such as most elements' outer s, or in no orbital, as between the atoms.", "The remaining notes are on the crystal's structure and ground state.", "The gap in r²SCAN is typically 20 to 30% too narrow, by our tests."], "values": {"filled_shells": {"Al 3p": {"electrons_per_atom": 1.7, "centre_eV": null, "lower_mark_eV": null, "upper_mark_eV": -1.1}, "As 4s": {"electrons_per_atom": 1.4, "centre_eV": -10.69, "lower_mark_eV": -11.5, "upper_mark_eV": -7.5}, "As 4p": {"electrons_per_atom": 3.9, "centre_eV": -2.5, "lower_mark_eV": -5.1, "upper_mark_eV": -0.8}}, "shares_within_0.3_eV_of_the_valence_band_top_percent": {"As 4p": 86, "Al 3p": 11, "the rest": 2}, "shares_within_0.3_eV_of_the_conduction_band_bottom_percent": {"Al 3p": 63, "As 4s": 20, "As 4p": 2, "the rest": 14}, "shares_of_the_highest_filled_state_percent": {"As 4p": 90, "Al 3p": 8, "the rest": 2}, "shares_of_the_lowest_empty_state_percent": {"Al 3p": 66, "As 4s": 22, "the rest": 12}}, "structure": {"cell": {"a": 5.678}, "sites": [["Al", "4a", 0, 0, 0], ["As", "4c", 0.25, 0.25, 0.25]], "relaxed_in": "r²SCAN", "starting_structure": "a measured one from the Crystallography Open Database"}, "ground_state": {"method": "r²SCAN", "program": "our DFT code", "energy_above_hull_meV_per_atom": 0, "magnetic_order": "none"}, "notes_on_the_results": {"notes": ["Part of Al 3p lies far down, among the s bands, which pull its lower mark down to −10.9 eV, and can pull its centre too, which comes out at −4.27 eV, so neither is given as a value."]}, "run_times": {"this_property": ["Our DFT code, r²SCAN single point with density of states (2 atoms, 8×8×8 k-mesh, 17×17×17 k-mesh for the density of states): 3 s on 4 vCPUs (AMD EPYC)."]}}